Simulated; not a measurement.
{"step": "Rh(EtCp)(CO)2* → Rh(EtCp)(CO)* + CO*", "covered_by": "NH*, 9 in the cell, or 5.7 a nm²", "abbreviations": {"EtCp": "ethylcyclopentadienyl, C7H9"}, "face": "Rh(111)", "about": "Part of a network of reactions for the thermal atomic layer deposition of Rh on itself. The slab was cut from the crystal at rev-vdW-DF2's lattice (a = 3.811 Å), and is 6.6 Å thick, with its lowest 50% of atoms held. In rev-vdW-DF2's tests of this slab with Cl, CO and an adatom, a finer k-mesh than the energies' moved an energy of adsorption by up to 0.01 eV (0.6%), a wider cell (where the site was the same) by 0.04 eV (2.1%), and more held layers by 0.06 eV (3.0%), where the percentages are of those energies' mean size. The clean slab has no moment in rev-vdW-DF2, but r²SCAN+rVV10 has a magnetic state that is 3 meV an atom lower, which isn't used.", "method": "Plane-wave PAW DFT in our DFT code. rev-vdW-DF2 made the structures and vibrations, from starts that learned potentials proposed, and r²SCAN+rVV10, optB88-vdW and RPBE are single points on those structures. optB88-vdW is close kin to rev-vdW-DF2, so their agreement shows little. RPBE has no dispersion, so it binds large fragments too weakly, to the slab and to each other. A star marks what is adsorbed. Energies are electronic, with no zero-point energy unless they say so. PET-MAD ran with D3 dispersion. The slab is Rh100, with its lowest 50 atoms held, in a cell of 1.57 nm² by 25 Å, with a dipole correction. Its k-mesh is 2×2 shifted for structures and 3×3 for energies, which are extrapolated from a Gaussian smearing of 0.2 eV. Each energy had a search for lower electronic states. rev-vdW-DF2's also tested for a magnet, and the other methods have spin only where it found one. In a bond or a structure the slab's atoms are marked (s) and the layer's (l), and z is from the slab's highest atom under the layer alone. Atoms count as bonded within 1.22 times the sum of their covalent radii plus 0.1 Å, and hollows of different stacking aren't told apart. Wavenumbers are with the slab held still, so by the reduced mass the stretch of a bond to one of its atoms is too low, by up to about half where that atom is much the lighter. The layer is held still too, so the stretch of a heavy atom's bond to one of its light atoms can be several times too low. The layer's copies are spectators, and whatever the equation names is added to them. Every structure has that same count, which stay whole on the slab but are arranged anew, and its energy is taken against the layer alone, as its own search arranged it, which needn't be the lowest way. What is added can squeeze the spectators into the rest of a small cell, which can cost more than on a wide face at this coverage. Only a metal atom that is added, bare or in a complex, may bond to spectators, and not if one of its ligands is their like. Any other bond to one counts as another species, and so as another step. Whether such a layer would form, or last at a process's temperature, isn't tested here. Each reactant and product is at its lowest found, in a cell of its own with the whole layer. But Rh(EtCp)(CO)2* was sought by landing the free molecule, so a lower form may lie behind a barrier. A path may pass through such a form, and the values still count from the given one.", "the_layer_alone_in_rev-vdW-DF2": {"copies_by_their_bonds": {"N to 3 Rh": 9}}, "search": "The learned potential PET-MAD began 18 scans and 40 guesses with the bonds half made, tried tops in 96 further arrangements of the spectators, and refined the lowest. DFT tried 3 of its lowest paths, and a lower one may exist. Moves between sites, of the spectators too, are taken to be faster than the step.", "known_errors": ["Against 15 barriers of small molecules on Ru, Rh, Ir and NiAl, derived from measurements (three are those of functionals that match molecular beams, one of them RPBE), the mean absolute error was 0.41 eV (46% of the mean size) in rev-vdW-DF2, 0.50 (55%) in r²SCAN+rVV10, 0.35 (39%) in optB88-vdW and 0.16 (18%) in RPBE. On average rev-vdW-DF2 put the 7 from the gas 0.56 eV (77%) too low, the 5 splittings on the surface 0.29 eV (31%) too low and the 3 recombinations 0.28 eV (22%) too high. In rev-vdW-DF2, 29 differences between them of over 0.2 eV (0.87 on average) were 58% off, and 86% had the right sign. So rev-vdW-DF2 missed our pass mark (0.2 eV and 25%, with differences under 50% off and 85% right in sign). RPBE met it. Trends between faces are barely tested. No measured case had a halogen, a precursor or a large ligand, or was on Mo or a silicide.", "In all 26 whole reactions that were checked against tabulated enthalpies (of metal halides, carbonyls and RuO₄), all four methods put the way from the gaseous precursor to the film too far uphill, by a mean 1.6 to 1.9 eV a molecule (47% to 57% of the mean size). Their spread doesn't show this error, and how it's shared among the steps is unknown.", "That check is of clean faces. Among spectators only two values were checked, water's binding among O on Ru and CO's barrier to burning among O on Rh (with 0.44 of a layer, against the measured 0.5), and the mean absolute error was 0.18 eV (20% of the mean size) in rev-vdW-DF2, 0.33 (37%) in r²SCAN+rVV10, 0.18 (21%) in optB88-vdW and 0.27 (30%) in RPBE. These are too few for a pass.", "A lower arrangement may exist. A fragment that is no step's reactant has seldom had such a start.", "Of 161 random states and tops on covered faces, a search twice as long from another seed found one lower by over 0.1 eV for 29 (18%), by 1.12 eV at most, and only a higher one for 25. It found one for 1 of the 2 that had none.", "In 14 random cases with no spin in the narrower cells, VASP's r²SCAN+rVV10 gave the saddles' heights over their two ends within 0.008 eV of this program's on average (1.0% of their mean size), and 0.04 eV at worst."], "outcome": "The top is a saddle that was converged on DFT's forces, with a negative curvature along its mode. DFT relaxations from its two sides gave the structures before and after it. Those could stop at 0.05 eV/Å, so either may be a shelf and no true minimum.", "top_above_the_reactants_eV": {"covered": {"rev-vdW-DF2": 0.19, "r²SCAN+rVV10": 0.15, "optB88-vdW": 0.18, "RPBE": 0.2, "range": "0.05 eV, 28% of their mean size (0.04 eV without RPBE)"}, "clean": {"rev-vdW-DF2": 0.04, "r²SCAN+rVV10": 0.02, "optB88-vdW": 0.04, "RPBE": 0.1}}, "top_above_the_free_molecule_eV": {"covered": {"rev-vdW-DF2": -2.27, "r²SCAN+rVV10": -2.85, "optB88-vdW": -2.36, "RPBE": 0.04, "range": "2.89 eV, 154% of their mean size (0.58 eV without RPBE)", "signs": "differ, but only by RPBE's"}, "clean": {"rev-vdW-DF2": -3.33, "r²SCAN+rVV10": -3.87, "optB88-vdW": -3.37, "RPBE": -1.25}}, "rise_of_the_top_from_the_clean_face_eV": {"rev-vdW-DF2": 1.06, "r²SCAN+rVV10": 1.03, "optB88-vdW": 1.01, "RPBE": 1.29, "range": "0.28 eV, 26% of their mean size (0.05 eV without RPBE)", "signs": "agree"}, "entrance": "PET-MAD pressed the molecule through the layer onto the slab and lifted it off in several ways, and DFT relaxed only the highest point of the lowest one or two, with the height of its centre held and springs that keep its bonds from stretching far, which can raise it. A point whose layer then moved by over 0.8 Å is passed over, so the easiest way in may be lower. It lay 2.0 Å from the slab, and at -0.39 eV against the free molecule in rev-vdW-DF2. So no clear barrier over the gas was seen, but the potential may hide one further in. The layer moved by up to 0.5 Å in that relaxation, so a point further in may lie higher.", "rates": {"about": "By transition-state theory, at kT/h over the highest in free energy of the top and the two sides, with no tunnelling, diffusion or count of equivalent paths. Where two fragments meet, a constant is per site, and is to be multiplied by both coverages. The adsorbate's atoms vibrate harmonically on a rigid slab, with imaginary modes and those under 50 cm⁻¹ raised to that, which understates the entropy of what is loosely bound. They leave out the layer's own vibrations and the entropy of its arrangements. The products apart have no energy here, so no rise to them is counted.", "°C": [200, 300, 400], "forward": {"rev-vdW-DF2_zero_point_change_to_the_top_eV": -0.01, "rev-vdW-DF2_prefactor_over_the_top_at_300_°C_per_s": "6.3e+12", "log10_rate_constant_per_s": {"rev-vdW-DF2": [10.9, 11.3, 11.5], "r²SCAN+rVV10": [11.3, 11.6, 11.8], "optB88-vdW": [11.0, 11.3, 11.6], "RPBE": [10.8, 11.2, 11.4], "range": [0.5, 0.4, 0.4], "range_without_RPBE": [0.4, 0.3, 0.3]}}, "from_the_gas": {"about": "Of an ideal gas that is trapped at every collision, and then either leaves or takes this step, on 15 sites a nm². It assumes a free way to where the path begins, which may be a ready hole in the layer, so the real chance may be orders of magnitude lower.", "collisions_per_site_and_s_at_10_Pa": [5100.0, 4600.0, 4300.0], "log10_chance_per_collision_if_the_way_in_is_free": {"rev-vdW-DF2": [0.0, 0.0, 0.0], "r²SCAN+rVV10": [0.0, 0.0, 0.0], "optB88-vdW": [0.0, 0.0, 0.0], "RPBE": [-7.3, -7.1, -6.9], "range": [7.3, 7.1, 6.9], "range_without_RPBE": [0.0, 0.0, 0.0]}}}, "in_rev-vdW-DF2": {"apart": {"Rh(EtCp)(CO)2*": "Rh to 3 Rh; C to 1 Rh (×2)"}, "along_the_path": {"before": {"eV_against_the_top_on_the_structures_mesh": -0.13, "parting_Rh1–C20_Å": 2.05, "bonded": "Rh to 3 Rh; C to 1 Rh (×2)"}, "top": {"eV_against_the_top_on_the_structures_mesh": 0.0, "parting_Rh1–C20_Å": 2.55, "bonded": "Rh to 3 Rh; C to 1 Rh (×2)"}, "after": {"eV_against_the_top_on_the_structures_mesh": -0.43, "parting_Rh1–C20_Å": 3.5, "bonded": "Rh to 3 Rh; C to 1 Rh; C to 3 Rh"}}, "at_the_top": {"bonds_to_the_slab_Å": {"Rh1–Rh(s)": [2.58, 2.73, 2.76], "C18–Rh(s)": [1.94], "C20–Rh(s)": [1.85]}, "own_bonds_Å": {"C2–C6": 1.53, "Rh1–C9": 2.27, "C6–C9": 1.5, "Rh1–C10": 2.24, "C9–C10": 1.44, "Rh1–C12": 2.26, "C10–C12": 1.43, "Rh1–C14": 2.26, "C12–C14": 1.43, "Rh1–C16": 2.28, "C9–C16": 1.44, "C14–C16": 1.42, "Rh1–C18": 2.03, "C18–O19": 1.19, "C20–O21": 1.18}, "bader_charge_e": -0.28, "bader_charges_e": {"Rh1": 0.38, "C2": 0.02, "C6": 0.07, "C9": -0.06, "C10": -0.09, "C12": -0.1, "C14": -0.08, "C16": -0.08, "C18": 0.79, "O19": -1.14, "C20": 0.87, "O21": -1.15}, "work_function_eV": {"the_layer_alone": 3.68, "with_it": 3.6}, "wavenumbers_cm-1": "149i 50 56 66 74 79 85 113 137 151 168 229 248 251 269 285 300 338 386 394 418 440 454 501 549 550 623 749 767 785 807 823 876 881 971 1015 1032 1034 1046 1060 1192 1214 1251 1296 1336 1356 1359 1393 1420 1438 1446 1454 1741 1851 2908 2915 2970 2984 2994 3137 3142 3149 3159", "to_the_nearest_spectators_Å": ["H11–H(l) 2.31", "H5–H(l) 2.58", "H13–N(l) 2.61"], "structure_Å": "Rh1 0.00 0.00 2.10; C2 0.42 -3.58 3.66; H3 1.10 -4.37 4.02; H4 -0.61 -3.99 3.72; H5 0.64 -3.38 2.60; C6 0.57 -2.32 4.50; H7 0.28 -2.53 5.55; H8 1.62 -2.00 4.53; C9 -0.26 -1.16 4.03; C10 -1.48 -1.22 3.26; H11 -1.93 -2.11 2.82; C12 -2.00 0.10 3.15; H13 -2.89 0.38 2.59; C14 -1.10 0.99 3.82; H15 -1.19 2.07 3.88; C16 -0.04 0.21 4.37; H17 0.82 0.60 4.92; C18 1.95 -0.56 1.98; O19 2.77 -0.77 2.82; C20 0.78 2.41 1.79; O21 1.07 2.95 2.80; Rh(s) -1.02 -0.51 -0.21; Rh(s) 1.71 -0.55 0.05; Rh(s) 0.39 1.84 0.08; H(l) -2.31 -4.29 2.18; H(l) 3.06 -4.19 2.19; N(l) -5.04 0.16 1.12"}}, "doubts": ["Some of these results are doubtful; see the notes after them."], "notes_on_the_results": {"doubts": ["On PET-MAD 13 of 112 starts of Rh(EtCp)(CO)2* on the clean face broke up, so it may split as it lands. Its state is only the lowest that stayed whole."]}, "run_times": ["a search for a fragment's layers with the learned potential PET-MAD (162 atoms): 2,649 s on 16 vCPUs (AMD EPYC).", "anneals by molecular dynamics, and relaxations with a learned potential, and not DFT (118 atoms): 111 s on one shared H100.", "relaxations with a learned potential, and not DFT (118 atoms): 1 s on one shared H100.", "rev-vdW-DF2 relaxation of a slab in our DFT code, 4 runs (118 atoms): 83 to 121 s each on 16 vCPUs (AMD EPYC).", "rev-vdW-DF2 single point on a slab in our DFT code, with a search for lower electronic states, 4 runs (118 to 139 atoms): 56 to 2,165 s each on 16 vCPUs (AMD EPYC, Intel Xeon).", "a search for a fragment's poses with the learned potential PET-MAD (121 atoms): 2,122 s on 16 vCPUs (AMD EPYC).", "a search for a step's saddles with the learned potential PET-MAD, 2 runs (121 to 139 atoms): 798 to 1,943 s each on 16 vCPUs (AMD EPYC, Intel Xeon).", "a search for a fragment's poses among spectators with the learned potential PET-MAD (139 atoms): 1,881 s on 16 vCPUs (Intel Xeon).", "rev-vdW-DF2 search for a saddle and its ends in our DFT code, with the learned potential PET-MAD choosing the steps (139 atoms): 2,424 s on 16 vCPUs (Intel Xeon).", "r²SCAN+rVV10 single point on a slab in our DFT code, with a search for lower electronic states, 2 runs (118 to 139 atoms): 341 to 602 s each on 16 vCPUs (AMD EPYC, Intel Xeon).", "optB88-vdW single point on a slab in our DFT code, with a search for lower electronic states, 2 runs (118 to 139 atoms): 131 to 180 s each on 16 vCPUs (AMD EPYC, Intel Xeon).", "RPBE single point on a slab in our DFT code, with a search for lower electronic states, 2 runs (118 to 139 atoms): 106 to 115 s each on 16 vCPUs (AMD EPYC).", "rev-vdW-DF2 force constants of an adsorbate by finite differences in our DFT code, 4 runs (139 atoms): 1,153 to 1,923 s each on 16 vCPUs (AMD EPYC, Intel Xeon)."]}